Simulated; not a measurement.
{"series": "MoF5* + Al* → MoF4* + AlF* on Mo(110)", "what_changes": "the layer that covers the face", "about": "These values are gathered from the members' own records, and the series may have further members that aren't given here. A pair of members is compared in the methods that have both. The methods disagree on it if two put it in opposite orders, each by more than any stated margin, and it's otherwise too close to tell if one is within that margin. Signs are counted likewise. A percentage is null where the mean size is within the margin. Agreement between methods doesn't show that they're right.", "quantities": [{"quantity": "the top above the reactants, in eV", "methods_and_checks": ["Plane-wave PAW DFT. rev-vdW-DF2 made the structures and vibrations, from starts that learned potentials proposed, and r²SCAN+rVV10, optB88-vdW and RPBE are single points on those structures. optB88-vdW is close kin to rev-vdW-DF2, so their agreement shows little. RPBE has no dispersion, so it binds large fragments too weakly, to the slab and to each other. A star marks what is adsorbed. Energies are electronic, with no zero-point energy unless they say so. PET-MAD ran with D3 dispersion. A covered cell keeps its whole layer, and no barrier to getting through that is counted. Against 15 barriers of small molecules on Ru, Rh, Ir and NiAl, derived from measurements (three are those of functionals that match molecular beams, one of them RPBE), the mean absolute error was 0.41 eV (46% of the mean size) in rev-vdW-DF2, 0.50 (55%) in r²SCAN+rVV10, 0.35 (39%) in optB88-vdW and 0.16 (18%) in RPBE. On average rev-vdW-DF2 put the 7 from the gas 0.56 eV (77%) too low, the 5 splittings on the surface 0.29 eV (31%) too low and the 3 recombinations 0.28 eV (22%) too high. In rev-vdW-DF2, 29 differences between them of over 0.2 eV (0.87 on average) were 58% off, and 86% had the right sign. So rev-vdW-DF2 missed our pass mark (0.2 eV and 25%, with differences under 50% off and 85% right in sign). RPBE met it. Trends between faces are barely tested. No measured case had a halogen, a precursor or a large ligand, or was on Mo or a silicide. That check is of clean faces. Among spectators only two values were checked, water's binding among O on Ru and CO's barrier to burning among O on Rh (with 0.44 of a layer, against the measured 0.5), and the mean absolute error was 0.18 eV (20% of the mean size) in rev-vdW-DF2, 0.33 (37%) in r²SCAN+rVV10, 0.18 (21%) in optB88-vdW and 0.27 (30%) in RPBE. These are too few for a pass."], "members": [{"member": "none", "note": "On the lowest proposed path DFT couldn't converge this step's saddle, so the barrier is only an estimate, which may be too high or too low.", "r²SCAN+rVV10": 0.53, "optB88-vdW": 0.33, "RPBE": 0.53}, {"member": "Al*, 16 in the cell, or 14.3 a nm²", "note": "Its own record lists doubts.", "rev-vdW-DF2": 0.52, "r²SCAN+rVV10": 0.74, "optB88-vdW": 0.53, "RPBE": 0.46}]}]}